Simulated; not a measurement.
{"formula": "Sc6CSe2", "space_group": "P2_1/c", "property": "Bader charges", "method": {"name": "r²SCAN, with Bader's analysis of the density", "program": "our DFT code", "known_error": "In our tests on over 100 crystals, our DFT code's and VASP's mean charges of an element differed by 0.01 e in the median, and by about 0.3 e at most, in perchlorates, where our DFT code's match a calculation with all the electrons."}, "notes": ["Sites are numbered by element in the order of the structure's list, and are given only where an element's atoms differ by 0.05 e or more.", "A Bader charge is not an oxidation state: in a salt it's usually smaller, and in an alloy it also counts how the atoms share the space.", "Our own script averages the atoms' charges, and gives any maximum of the density on a bond between two like atoms of a non-metal or metalloid to those atoms.", "Electrons between the atoms, as in an electride, count as an atom's unless the density has a maximum there."], "caution": "The crystal's structure or ground state is in some doubt; see the notes after the results.", "values": {"mean_charges_e": {"Sc": 1.0, "C": -2.41, "Se": -1.8}, "charges_of_unlike_sites_e": {"Sc1": 1.11, "Sc2": 0.67, "Sc3": 1.23}, "mean_basin_volumes_Å3": {"Sc": 16.7, "C": 18.6, "Se": 29.1}}, "structure": {"cell": {"a": 5.961, "b": 6.718, "c": 10.285, "beta": 120.85}, "sites": [["Sc", "4e", 0.0943, 0.0285, 0.2432], ["Sc", "4e", 0.1937, 0.6953, 0.0535], ["Sc", "4e", 0.3689, 0.1762, 0.0463], ["C", "2a", 0, 0, 0], ["Se", "4e", 0.3337, 0.1219, 0.7635]], "relaxed_in": "r²SCAN", "starting_structure": "a calculated one from the Alexandria database"}, "ground_state": {"method": "r²SCAN", "program": "our DFT code", "energy_above_hull_meV_per_atom": 56, "magnetic_order": "ferromagnetic", "kind_of_order_is_decided_in_this_method": false}, "notes_on_the_results": {"notes": ["The remaining notes are on the crystal's structure and ground state.", "The magnetic order is undecided, since the lowest states are too close to rank with confidence. DFT often gives a metal weak moments that the real one lacks, so this one's may not be real."]}, "run_times": {"this_property": ["Our DFT code, r²SCAN single point with Bader charges (18 atoms, 240 k-points, spin-polarised): 1.8 min on 16 vCPUs (AMD EPYC)."]}}